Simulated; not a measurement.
{"formula": "MnPd5Cu4", "space_group": "P4/mmm", "property": "plasma frequency and Fermi velocity", "method": {"name": "r²SCAN", "program": "The DFT code and BoltzTraP2 26.3.1", "known_error": "In our tests on 28 metals, its plasma frequencies missed the measured ones by 13% in the median and were mostly too high, most of all in the magnets Fe and FeSn, at 1.7 and 2.6 times the measured."}, "notes": ["BoltzTraP2 interpolated the bands from 1300 irreducible k-points. The sums over the Fermi surface are at 300 K, without spin–orbit coupling. The plasma frequency is Drude's, unscreened. All electrons are taken to have one mean free path λ, which isn't calculated. Correlations that make electrons heavier are left out.", "These are the figures of the magnetic order that is given, and can change much with that order.", "The remaining notes are on the crystal's structure and ground state.", "r²SCAN can give a metal moments that are too large, or that the real one lacks, and can choose the wrong order."], "values": {"plasma_frequency_eV": 4.5, "rms_fermi_velocity_1e5_m_per_s": 5.95, "resistivity_times_mean_free_path_1e-16_ohm_m2": 15.6, "lowest_plasma_frequency_eV": 4.37, "highest_plasma_frequency_eV": 4.56, "resistivity_times_mean_free_path_along_best_axis_1e-16_ohm_m2": 15.6, "resistivity_times_mean_free_path_along_worst_axis_1e-16_ohm_m2": 15.6}, "structure": {"cell": {"a": 3.009, "c": 14.95}, "sites": [["Mn", "1a", 0, 0, 0], ["Pd", "1d", 0.5, 0.5, 0.5], ["Pd", "2h", 0.5, 0.5, 0.1065], ["Pd", "2h", 0.5, 0.5, 0.3036], ["Cu", "2g", 0, 0, 0.2071], ["Cu", "2g", 0, 0, 0.4021]], "relaxed_in": "r²SCAN", "starting_structure": "a calculated one from the Alexandria database"}, "ground_state": {"method": "r²SCAN", "program": "dft", "energy_above_hull_meV_per_atom": 9, "magnetic_order": "antiferromagnetic"}, "notes_on_the_results": {"notes": ["The plasma frequency is 4.56 eV in the ab plane and 4.37 along c, with a root mean square of 4.50. On their own k-mesh, these sums have 0.30 states per eV and atom at the Fermi level."]}, "run_times": {"this_property": ["r²SCAN single point with band energies, 20 runs (20 atoms, 324 k-points, spin-polarised): from 42 s (bands at 35 k-points) to 1.7 min (bands at 160 k-points) on 16 vCPUs (AMD EPYC), summing to 26 min.", "BoltzTraP2, band interpolation and Boltzmann transport, 5 runs (20 atoms, 28 bands): from 8 s (35 irreducible k-points) to 33 s (1,300 irreducible k-points) on 4 vCPUs (AMD EPYC), summing to 85 s.", "Together these used 7.1 vCPU-hours."]}}